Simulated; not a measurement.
{"formula": "BaAuPuTe3", "space_group": "Cmcm", "property": "Bader charges", "method": {"name": "r²SCAN+rVV10, with Bader's analysis of the density", "program": "our DFT code", "known_error": "In our tests on over 100 crystals, our DFT code's and VASP's mean charges of an element differed by 0.01 e in the median, and by about 0.3 e at most, in perchlorates, where our DFT code's match a calculation with all the electrons."}, "notes": ["Sites are numbered by element in the order of the structure's list, and are given only where an element's atoms differ by 0.05 e or more.", "A Bader charge is not an oxidation state: in a salt it's usually smaller, and in an alloy it also counts how the atoms share the space.", "Our own script averages the atoms' charges, and gives any maximum of the density on a bond between two like atoms of a non-metal or metalloid to those atoms.", "The values leave out spin–orbit coupling.", "The remaining notes are on the crystal's structure and ground state.", "A partly filled 5f shell has several states in r²SCAN, and a calculation can end in one that is up to 0.1 eV per atom above the lowest, with another gap and another ranking of the magnetic orders.", "Without spin–orbit coupling, a narrow gap in r²SCAN+rVV10 of a compound of Sb, Te, Hg or Tl can be too wide as well as too narrow.", "r²SCAN+rVV10 can choose the wrong magnetic order, or give one to a crystal that really has none."], "caution": "The crystal's structure or ground state is in some doubt; see the notes after the results.", "structure": {"cell": {"a": 4.484, "b": 15.072, "c": 11.474}, "sites": [["Ba", "4c", 0, 0.2437, 0.25], ["Au", "4c", 0, 0.535, 0.25], ["Pu", "4a", 0, 0, 0], ["Te", "4c", 0, 0.9202, 0.25], ["Te", "8f", 0, 0.3584, 0.5545]], "relaxed_in": "r²SCAN+rVV10", "starting_structure": "a calculated one from the Alexandria database"}, "values": {"mean_charges_e": {"Ba": 1.41, "Au": -0.42, "Pu": 1.58, "Te": -0.86}, "charges_of_unlike_sites_e": {"Te1": -0.77, "Te2": -0.9}, "mean_basin_volumes_Å3": {"Ba": 28.1, "Au": 26.1, "Pu": 22.4, "Te": 39.1}}, "ground_state": {"method": "r²SCAN+rVV10", "program": "our DFT code", "energy_above_hull_meV_per_atom": 0, "magnetic_order": "ferromagnetic", "kind_of_order_is_decided_in_this_method": false}, "notes_on_the_results": {"notes": ["The remaining notes are on the crystal's structure and ground state.", "The ground state's moments on plutonium are the spins alone, without the orbital moments that spin–orbit coupling brings. The real moments on plutonium, and their order, may be quite different, or they may vanish.", "The magnetic order is undecided, since the lowest states are too close to rank with confidence.", "The gap depends on the order: in r²SCAN+rVV10 and on the same k-points, another state, with opposed spins and no net moment, has a gap that is 0.12 eV wider."]}, "run_times": {"this_property": ["Our DFT code, r²SCAN+rVV10 single point with Bader charges (12 atoms, 160 k-points, spin-polarised): 84 s on 16 vCPUs (Intel Xeon)."]}}